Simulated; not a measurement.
{"step": "CH2C(CH)O* → CHC(CH)O* + H*", "face": "Ru(10-15)", "about": "Part of a network of reactions for the thermal atomic layer deposition of Ru on itself. The slab was cut from the crystal at rev-vdW-DF2's lattice (a = 2.711, c = 4.276 Å), and is 7.2 Å thick, with its lowest 50% of atoms held. It has narrow (0001) terraces, between steps of both close-packed sorts. In rev-vdW-DF2's tests of this slab with Cl, CO and an adatom, a finer k-mesh than the energies' moved an energy of adsorption by up to 0.01 eV (0.6%), a wider cell (where the site was the same) by 0.01 eV (0.6%), and more held layers by 0.13 eV (7.0%), where the percentages are of those energies' mean size.", "method": "Plane-wave PAW DFT in our DFT code. rev-vdW-DF2 made the structures and vibrations, from starts that learned potentials proposed, and r²SCAN+rVV10, optB88-vdW and RPBE are single points on those structures. optB88-vdW is close kin to rev-vdW-DF2, so their agreement shows little, and RPBE has no dispersion, so it binds large fragments too weakly. A star marks what is adsorbed. Each fragment is alone in its cell on a clean face, where a film that grows is crowded and rough. Energies are electronic, with no zero-point energy unless they say so. The slab is Ru80, with its lowest 40 atoms held, in a cell of 1.35 nm² by 22.5 Å, with a dipole correction. Its k-mesh is 2×2 shifted for structures and 3×3 for energies, which are extrapolated from a Gaussian smearing of 0.2 eV. Each energy had a search for lower electronic states. rev-vdW-DF2's also tested for a magnet, and the other methods have spin only where it found one. Wavenumbers are with the slab held still, so by the reduced mass the stretch of a bond to one of its atoms is too low, by up to about half where that atom is much the lighter. Reactants and products are each at their lowest found, and apart, from runs that aren't among those timed here. Atoms count as bonded within 1.22 times the sum of their covalent radii plus 0.1 Å, and hollows of different stacking aren't told apart.", "search": "The learned potential PET-MAD began 18 scans and 40 guesses with the bonds half made, and refined the lowest, which it also tried at 24 other places. Another learned potential climbed from 32 copies of the lowest tops. DFT tried 3 of the lowest paths, and a lower one may exist. Moves between sites and conformers are taken to be faster than the step. One calculator jumped between all these structures, which is the likely cause of any warning on its trajectory's energy.", "known_errors": ["Against 15 barriers of small molecules on Ru, Rh, Ir and NiAl, derived from measurements (three are those of functionals that match molecular beams, one of them RPBE), the mean absolute error was 0.41 eV (46% of the mean size) in rev-vdW-DF2, 0.50 (55%) in r²SCAN+rVV10, 0.35 (39%) in optB88-vdW and 0.16 (18%) in RPBE. On average rev-vdW-DF2 put the 7 from the gas 0.56 eV (77%) too low, the 5 splittings on the surface 0.29 eV (31%) too low and the 3 recombinations 0.28 eV (22%) too high. In rev-vdW-DF2, 29 differences between them of over 0.2 eV (0.87 on average) were 58% off, and 86% had the right sign. So rev-vdW-DF2 missed our pass mark (0.2 eV and 25%, with differences under 50% off and 85% right in sign). RPBE met it. Trends between faces are barely tested. No measured case had a halogen, a precursor or a large ligand, or was on Mo or a silicide.", "A random 162 steps were searched again on PET-MAD alone, about three times as hard and from another seed. In rev-vdW-DF2 its top was over 0.1 eV lower (about 14% of a typical barrier) in 24, and that much higher in 11. Only 10 of the lower ones were converged saddles that lead to the products, and those were at most 0.5 eV lower.", "As a test of the program alone, VASP made r²SCAN+rVV10 single points on the same structures for 1099 steps of smaller fragments without spin. Its barriers differed from our DFT code's by a mean 0.004 eV (0.6% of their mean size), and by at most 0.03."], "outcome": "The top is a saddle that was converged on DFT's forces, with a negative curvature along its mode. DFT relaxations from its two sides gave the structures before and after it. Those could stop at 0.05 eV/Å, so either may be a shelf and no true minimum.", "top_above_the_reactants_eV": {"rev-vdW-DF2": 0.75, "r²SCAN+rVV10": 0.77, "optB88-vdW": 0.78, "RPBE": 0.9, "range": "0.15 eV, 19% of their mean size (0.03 eV without RPBE)"}, "reaction_energy_eV": {"rev-vdW-DF2": 0.04, "r²SCAN+rVV10": -0.01, "optB88-vdW": -0.01, "RPBE": 0.18, "range": "0.19 eV, of values near zero (0.05 eV without RPBE)", "signs": "too near zero to tell"}, "rates": {"about": "By transition-state theory, at kT/h over the highest in free energy of the top and the two sides, with no tunnelling, diffusion or count of equivalent paths. Where two fragments meet, a constant is per site, and is to be multiplied by both coverages. The adsorbate's atoms vibrate harmonically on a rigid slab, with imaginary modes and those under 50 cm⁻¹ raised to that, which understates the entropy of what is loosely bound.", "°C": [200, 300, 400], "forward": {"rev-vdW-DF2_zero_point_change_to_the_top_eV": -0.1, "rev-vdW-DF2_prefactor_over_the_top_at_300_°C_per_s": "7.3e+12", "log10_rate_constant_per_s": {"rev-vdW-DF2": [5.9, 7.2, 8.1], "r²SCAN+rVV10": [5.7, 7.0, 7.9], "optB88-vdW": [5.6, 6.9, 7.9], "RPBE": [4.3, 5.8, 6.9], "range": [1.6, 1.4, 1.2], "range_without_RPBE": [0.3, 0.3, 0.2]}}, "backward": {"rev-vdW-DF2_zero_point_change_to_the_top_eV": -0.03, "rev-vdW-DF2_prefactor_over_the_top_at_300_°C_per_s": "7.9e+12", "log10_rate_constant_per_s": {"rev-vdW-DF2": [5.6, 6.9, 7.8], "r²SCAN+rVV10": [4.9, 6.3, 7.3], "optB88-vdW": [4.9, 6.3, 7.3], "RPBE": [5.5, 6.8, 7.8], "range": [0.7, 0.6, 0.5], "range_without_RPBE": [0.7, 0.6, 0.5]}}}, "in_rev-vdW-DF2": {"apart": {"CH2C(CH)O*": "C to 3 Ru; H to 1 Ru; C to 2 Ru; C to 1 Ru; O to 1 Ru", "CHC(CH)O*": "C to 2 Ru (×2); C to 1 Ru; O to 1 Ru", "H*": "H to 2 Ru"}, "along_the_path": {"before": {"eV_against_the_top_on_the_structures_mesh": -0.26, "parting_C4–H5_Å": 1.16, "bonded": "C to 2 Ru (×3); H to 1 Ru; O to 1 Ru"}, "top": {"eV_against_the_top_on_the_structures_mesh": 0.0, "parting_C4–H5_Å": 1.58, "bonded": "C to 2 Ru (×2); C to 3 Ru; H to 1 Ru; O to 1 Ru"}, "after": {"eV_against_the_top_on_the_structures_mesh": -0.6, "parting_C4–H5_Å": 2.76, "bonded": "C to 2 Ru (×2); C to 3 Ru; H to 3 Ru; O to 1 Ru"}}, "at_the_top": {"bonds_to_the_slab_Å": {"C1–Ru(s)": [2.05, 2.1], "C3–Ru(s)": [2.47, 2.47], "C4–Ru(s)": [2.08, 2.23, 2.45], "H5–Ru(s)": [1.68], "O7–Ru(s)": [2.0]}, "own_bonds_Å": {"C1–H2": 1.1, "C1–C3": 1.48, "C3–C4": 1.44, "C4–H6": 1.11, "C3–O7": 1.33}, "bader_charge_e": -1.04, "bader_charges_e": {"C1": -0.33, "H2": 0.05, "C3": 0.58, "C4": -0.34, "H5": -0.04, "H6": 0.06, "O7": -1.02}, "work_function_eV": {"clean": 4.87, "with_it": 4.84}, "d_band_centre_of_the_bonded_atoms_when_clean_eV": -1.46, "largest_move_of_a_slab_atom_Å": 0.14, "wavenumbers_cm-1": "853i 137 262 291 349 382 449 512 546 590 624 653 834 861 1037 1089 1201 1213 1779 2823 2941", "structure_Å": "C1 0.00 0.00 0.61; H2 -0.46 0.62 1.40; C3 -0.02 -1.46 0.88; C4 -1.21 -2.22 0.58; H5 -2.48 -1.39 1.02; H6 -1.34 -3.11 1.23; O7 0.99 -2.03 1.53; Ru(s) -0.52 0.36 -1.40; Ru(s) 1.80 0.60 -0.16; Ru(s) -0.23 -2.35 -1.41; Ru(s) 2.16 -2.11 -0.09; Ru(s) -2.30 -3.97 -0.74; Ru(s) -2.62 -1.30 -0.65"}}, "run_times": ["a search for a fragment's poses with the learned potential PET-MAD (87 atoms): 420 s on 16 vCPUs (AMD EPYC).", "a search for a step's saddles with the learned potential PET-MAD (87 atoms): 437 s on 16 vCPUs (AMD EPYC).", "rev-vdW-DF2 search for a saddle and its ends in our DFT code, with the learned potential PET-MAD choosing the steps, 2 runs (87 atoms): 366 to 793 s each on 16 vCPUs (AMD EPYC).", "rev-vdW-DF2 relaxation of a slab in our DFT code (80 atoms): 45 s on 16 vCPUs (AMD EPYC).", "rev-vdW-DF2 single point on a slab in our DFT code, with a search for lower electronic states, 3 runs (80 to 87 atoms): 29 to 407 s each on 16 vCPUs (AMD EPYC).", "r²SCAN+rVV10 single point on a slab in our DFT code, with a search for lower electronic states, 2 runs (80 to 87 atoms): 156 to 246 s each on 16 vCPUs (AMD EPYC).", "optB88-vdW single point on a slab in our DFT code, with a search for lower electronic states, 2 runs (80 to 87 atoms): 54 to 131 s each on 16 vCPUs (AMD EPYC, Intel Xeon).", "RPBE single point on a slab in our DFT code, with a search for lower electronic states, 2 runs (80 to 87 atoms): 37 to 46 s each on 16 vCPUs (AMD EPYC).", "searches for saddles and their ends with a learned potential, and not DFT (87 atoms): 24 s on one shared H100.", "rev-vdW-DF2 force constants of an adsorbate by finite differences in our DFT code, 2 runs (87 atoms): 324 to 1,042 s each on 16 vCPUs (AMD EPYC, Intel Xeon)."]}